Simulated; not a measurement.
{"series": "Liners between two crystals of Si-terminated NiSi2(111)", "what_changes": "the liner, which is one sheet, a film of about 1 nm, or a few such films", "about": "These values are gathered from the members' own records, and the series may have further members that aren't given here. A pair of members is compared in the methods that have both. The methods disagree on it if two put it in opposite orders, each by more than any stated margin, and it's otherwise too close to tell if one is within that margin. Signs are counted likewise. A percentage is null where the mean size is within the margin. Agreement between methods doesn't show that they're right.", "quantities": [{"quantity": "the specific resistance at 300 K, in fΩ m²", "methods_and_checks": [{"for": ["4 atomic planes of Ru(0001)", "4 atomic planes of Ta(110)", "7 atomic planes of N-terminated TiN(111)", "7 atomic planes of N-terminated rock-salt TaN(111)", "7 atomic planes of Ta-terminated rock-salt TaN(111)", "7 atomic planes of Ti-terminated TiN(111)", "one sheet of graphene"], "about": "Landauer transmission at zero bias between perfect leads, by plane-wave DFT, with every method on one structure. The value is 1/G − (1/G₁ + 1/G₂)/2, where G₁ and G₂ are the ballistic conductances of the two leads alone. This method missed its lab check. On sharp joins of 27 pairs of elemental metals, the main method differed from the resistances measured in cold, mostly sputtered multilayers by a factor of 1.8 on average, with 16 too high, and several off by over threefold. A magnet counted by a quarter of the sum of its two spins' resistances. Without the 4 pairs that mix most in those samples the mean factor was 1.6. Where two pairs' measurements differ by over 75%, it ordered them rightly 83% of the time. Through a layer of h-BN it was many orders of magnitude under the one measurement, whose transferred sheet may not have been in clean contact. We found no usable measurement for a conducting liner, a residue or a compound's join."}, {"for": ["about 10 Å of melt-quenched TaN", "about 10 Å of melt-quenched TiN"], "about": "Landauer transmission at zero bias between perfect leads, by plane-wave DFT, with every method on one structure. The value is 1/G − (1/G₁ + 1/G₂)/2, where G₁ and G₂ are the ballistic conductances of the two leads alone. Each quenched film is another random sample. In our first ten, a film's three samples spanned a median 19% in resistance, and 5% (but up to 42%) in rigid work. So a difference of that size between members may be chance, however well the methods agree on it. This method missed its lab check. On sharp joins of 27 pairs of elemental metals, the main method differed from the resistances measured in cold, mostly sputtered multilayers by a factor of 1.8 on average, with 16 too high, and several off by over threefold. A magnet counted by a quarter of the sum of its two spins' resistances. Without the 4 pairs that mix most in those samples the mean factor was 1.6. Where two pairs' measurements differ by over 75%, it ordered them rightly 83% of the time. Through a layer of h-BN it was many orders of magnitude under the one measurement, whose transferred sheet may not have been in clean contact. We found no usable measurement for a conducting liner, a residue or a compound's join."}], "members": [{"member": "4 atomic planes of Ru(0001)", "note": "7:13:7 cells of NiSi2:Ru:NiSi2, with their closest rows 5° apart and strains of up to 2.2%. Other forms, in r²SCAN: 4.33 (0.02 J/m² higher).", "r²SCAN": 4.05, "PBEsol": 3.53, "LAK": 4.54}, {"member": "4 atomic planes of Ta(110)", "note": "5:8:5 cells of NiSi2:Ta:NiSi2, with their closest rows 25° apart and strains of up to 1.2%.", "r²SCAN": 3.92, "PBEsol": 3.44, "LAK": 4.22}, {"member": "7 atomic planes of N-terminated TiN(111)", "note": "7:12:7 cells of NiSi2:TiN:NiSi2, with their closest rows of metal or Si atoms 11° apart and strains of up to 1.9%.", "r²SCAN": 3.59, "PBEsol": 3.23, "LAK": 3.78}, {"member": "7 atomic planes of N-terminated rock-salt TaN(111)", "note": "3:4:3 cells of NiSi2:TaN:NiSi2, with their closest rows of metal or Si atoms 30° apart and strains of up to 3.0%. The given form has 6 atoms added to each lead's perfect face. That takes diffusion, so a real interface needn't reach it. Other forms, in r²SCAN: 57.8 (0.00 J/m² higher). In r²SCAN a form that is only 0.002 J/m² higher has 2.03 times this resistance, so the value hangs on which of them forms. In r²SCAN its transmission changes by a factor of 1.6 within 0.1 eV of the Fermi level, so its resistance may be sensitive to the smearing and the functional.", "r²SCAN": 28.5, "PBEsol": 21.4, "LAK": 35.4}, {"member": "7 atomic planes of Ta-terminated rock-salt TaN(111)", "note": "3:4:3 cells of NiSi2:TaN:NiSi2, with their closest rows of metal or Si atoms 30° apart and strains of up to 3.0%. Other forms, in r²SCAN: 5.57 (0.01 J/m² higher). These values are for the TaN's ideal Ta face. The lowest form that we found with N moved out from beneath such a face (1 N at the lower face and 1 N at the upper face, where each plane has 4 sites) is 0.11 J/m² lower in r²SCAN (1.6% of the two interfaces' summed works). Single points by PBEsol put it 0.12 higher. Its resistance in fΩ m² is 5 in r²SCAN, 4.93 in PBEsol and 5.44 in LAK.", "r²SCAN": 5.1, "PBEsol": 4.19, "LAK": 5.44}, {"member": "7 atomic planes of Ti-terminated TiN(111)", "note": "7:12:7 cells of NiSi2:TiN:NiSi2, with their closest rows of metal or Si atoms 11° apart and strains of up to 1.9%. Other forms, in r²SCAN: 7.3 (0.01 J/m² higher).", "r²SCAN": 7.72, "PBEsol": 7.36, "LAK": 7.66}, {"member": "about 10 Å of melt-quenched TaN", "note": "The film is disordered, apart from any layering: in its most ordered slice of 16 heavy atoms, the strongest Bragg peak off the normal has 0.83 of a lattice's amplitude, against 0.69 for random places. Of its 31 N atoms, the lower lead bonds to none and the upper to 3. Other samples, in r²SCAN: 8.35 (0.15 J/m² higher) and 11.3 (0.34 J/m² higher).", "r²SCAN": 9.45, "PBEsol": 8.31, "LAK": 10.4}, {"member": "about 10 Å of melt-quenched TiN", "note": "The film is disordered, apart from any layering: in its most ordered slice of 16 heavy atoms, the strongest Bragg peak off the normal has 0.82 of a lattice's amplitude, against 0.70 for random places. Of its 34 N atoms, the lower lead bonds to 4 and the upper to 2. Other samples, in r²SCAN: 6.8 (0.06 J/m² higher) and 6.92 (0.17 J/m² higher).", "r²SCAN": 9.07, "PBEsol": 7.53, "LAK": 9.97}, {"member": "one sheet of graphene", "note": "3:7:3 cells of NiSi2:C:NiSi2, with their closest rows (zigzag in the sheet) 11° apart and strains of up to 0.7%. In r²SCAN, PBEsol and LAK: under 1% of the channels pass, so this is tunnelling, for which the method gives only trends and orders of magnitude. Other forms, in r²SCAN: 217 (0.01 J/m² higher).", "r²SCAN": 230.0, "PBEsol": 172.0, "LAK": 298.0}], "agreement": {"margin": 0.02, "all methods": {"on_each_member's_sign": {"agree": 9, "disagree": 0}, "on_each_pair's_order": {"agree": 36, "disagree": 0}}, "PBEsol against r²SCAN": {"on_each_member's_sign": {"agree": 9, "disagree": 0}, "on_each_pair's_order": {"agree": 36, "disagree": 0}, "mean_difference": -7.82, "mean_absolute_difference_as_percent_of_the_mean_size": 23.4, "mean_absolute_difference_in_changes_between_members_as_percent_of_their_mean_size": 25.5}, "LAK against r²SCAN": {"on_each_member's_sign": {"agree": 9, "disagree": 0}, "on_each_pair's_order": {"agree": 36, "disagree": 0}, "mean_difference": 8.67, "mean_absolute_difference_as_percent_of_the_mean_size": 25.9, "mean_absolute_difference_in_changes_between_members_as_percent_of_their_mean_size": 29.6}}}, {"quantity": "the work of adhesion (the least, where several interfaces were parted), in J/m²", "methods_and_checks": ["Plane-wave DFT, at 0 K, with the other methods as single points. Works of adhesion missed our lab check, on 12 similar pairs, nearly all with Cu. Clean cells at 0 K differed from the measurements, most of which were made hot, by 99% of their size on average (10 too high)."], "members": [{"member": "4 atomic planes of Ru(0001)", "note": "7:13:7 cells of NiSi2:Ru:NiSi2, with their closest rows 5° apart and strains of up to 2.2%.", "r²SCAN": 3.57, "PBEsol": 3.82, "RPBE": 2.97}, {"member": "4 atomic planes of Ta(110)", "note": "5:8:5 cells of NiSi2:Ta:NiSi2, with their closest rows 25° apart and strains of up to 1.2%.", "r²SCAN": 3.33, "PBEsol": 3.43, "RPBE": 2.79}, {"member": "7 atomic planes of N-terminated TiN(111)", "note": "7:12:7 cells of NiSi2:TiN:NiSi2, with their closest rows of metal or Si atoms 11° apart and strains of up to 1.9%.", "r²SCAN": 2.05, "PBEsol": 2.51, "RPBE": 1.39}, {"member": "7 atomic planes of N-terminated rock-salt TaN(111)", "note": "3:4:3 cells of NiSi2:TaN:NiSi2, with their closest rows of metal or Si atoms 30° apart and strains of up to 3.0%. The given form has 6 atoms added to each lead's perfect face. That takes diffusion, so a real interface needn't reach it. ", "r²SCAN": 1.11, "PBEsol": 1.43, "RPBE": 0.62}, {"member": "7 atomic planes of Ta-terminated rock-salt TaN(111)", "note": "3:4:3 cells of NiSi2:TaN:NiSi2, with their closest rows of metal or Si atoms 30° apart and strains of up to 3.0%. These values are for the TaN's ideal Ta face. The lowest form that we found with N moved out from beneath such a face (1 N at the lower face and 1 N at the upper face, where each plane has 4 sites) is 0.11 J/m² lower in r²SCAN (1.6% of the two interfaces' summed works). Single points by PBEsol put it 0.12 higher. Parting that form where it has such N takes 2.29 J/m² in r²SCAN, counted to bare TaN that keeps the moved N, and not to the ideal bare face, which mostly lies higher.", "r²SCAN": 3.42, "PBEsol": 3.6, "RPBE": 2.88}, {"member": "7 atomic planes of Ti-terminated TiN(111)", "note": "7:12:7 cells of NiSi2:TiN:NiSi2, with their closest rows of metal or Si atoms 11° apart and strains of up to 1.9%.", "r²SCAN": 3.31, "PBEsol": 3.52, "RPBE": 2.84}, {"member": "one sheet of graphene", "note": "3:7:3 cells of NiSi2:C:NiSi2, with their closest rows (zigzag in the sheet) 11° apart and strains of up to 0.7%.", "r²SCAN+rVV10": 0.38, "rev-vdW-DF2": 0.34, "vdW-DF-cx": 0.38}], "agreement": {"margin": 0.05, "all methods": {"on_each_member's_sign": {"agree": 7, "disagree": 0}, "on_each_pair's_order": {"agree": 13, "disagree": 0, "too_close_to_tell": 2}}, "PBEsol against r²SCAN": {"on_each_member's_sign": {"agree": 6, "disagree": 0}, "on_each_pair's_order": {"agree": 14, "disagree": 0, "too_close_to_tell": 1}, "mean_difference": 0.253, "mean_absolute_difference_as_percent_of_the_mean_size": 9.1, "mean_absolute_difference_in_changes_between_members_as_percent_of_their_mean_size": 13.8}, "RPBE against r²SCAN": {"on_each_member's_sign": {"agree": 6, "disagree": 0}, "on_each_pair's_order": {"agree": 13, "disagree": 0, "too_close_to_tell": 2}, "mean_difference": -0.55, "mean_absolute_difference_as_percent_of_the_mean_size": 19.7, "mean_absolute_difference_in_changes_between_members_as_percent_of_their_mean_size": 7.8}}}, {"quantity": "the least rigid work of separation that was found, in J/m²", "methods_and_checks": ["Plane-wave DFT, at 0 K, with the other methods as single points. Each quenched film is another random sample. In our first ten, a film's three samples spanned a median 19% in resistance, and 5% (but up to 42%) in rigid work. So a difference of that size between members may be chance, however well the methods agree on it. The stack is parted at the weakest rigid cut that was found, which may run through the film, along one of its faces or just inside a lead. The rigid work of separation leaves each half's atoms as they were. Works of adhesion missed our lab check, on 12 similar pairs, nearly all with Cu. Clean cells at 0 K differed from the measurements, most of which were made hot, by 99% of their size on average (10 too high)."], "members": [{"member": "about 10 Å of melt-quenched TaN", "note": "The film is disordered, apart from any layering: in its most ordered slice of 16 heavy atoms, the strongest Bragg peak off the normal has 0.83 of a lattice's amplitude, against 0.69 for random places. Of its 31 N atoms, the lower lead bonds to none and the upper to 3. The cut leaves the film whole, and tears 12 Si + 6 Ni from the upper lead. Other samples, in r²SCAN: 2.63 and 2.63.", "r²SCAN": 2.64, "PBEsol": 2.78, "RPBE": 2.02}, {"member": "about 10 Å of melt-quenched TiN", "note": "The film is disordered, apart from any layering: in its most ordered slice of 16 heavy atoms, the strongest Bragg peak off the normal has 0.82 of a lattice's amplitude, against 0.70 for random places. Of its 34 N atoms, the lower lead bonds to 4 and the upper to 2. The cut leaves the film whole, and tears 12 Si + 6 Ni from the upper lead. Other samples, in r²SCAN: 2.51 and 2.35.", "r²SCAN": 2.42, "PBEsol": 2.58, "RPBE": 1.83}], "agreement": {"margin": 0.05, "all methods": {"on_each_member's_sign": {"agree": 2, "disagree": 0}, "on_each_pair's_order": {"agree": 1, "disagree": 0}}, "PBEsol against r²SCAN": {"on_each_member's_sign": {"agree": 2, "disagree": 0}, "on_each_pair's_order": {"agree": 1, "disagree": 0}, "mean_difference": 0.15, "mean_absolute_difference_as_percent_of_the_mean_size": 5.9, "mean_absolute_difference_in_changes_between_members_as_percent_of_their_mean_size": 9.1}, "RPBE against r²SCAN": {"on_each_member's_sign": {"agree": 2, "disagree": 0}, "on_each_pair's_order": {"agree": 1, "disagree": 0}, "mean_difference": -0.605, "mean_absolute_difference_as_percent_of_the_mean_size": 23.9, "mean_absolute_difference_in_changes_between_members_as_percent_of_their_mean_size": 13.6}}}]}